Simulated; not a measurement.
{"formula": "MgMnV4O12", "space_group": "C2", "property": "refractive index and optical absorption", "method": {"name": "r²SCAN+U by independent particles, moved to HSE06's gap, without excitons, local fields, phonons or spin–orbit coupling", "program": "dft", "known_error": "We have no test on magnets, and in our tests on 54 other crystals with direct gaps over 1.2 eV, it missed the refractive index measured below the gap by 3% on average."}, "notes": ["In a magnet one shift for all transitions is crude, and those within an ion's own shell, which colour many such crystals, are missing.", "The onsets share the error of HSE06's gap. In our tests on 44 magnetic insulators of 3d metals, HSE06 missed the measured gap, mostly an edge of absorption, by 0.7 eV on average, and was usually too wide.", "Coordinates of k are in the reciprocal axes of the conventional cell.", "The remaining notes are on the crystal's structure and ground state.", "In our tests on oxides of divalent Mn or Ni, the gap in r²SCAN with a U was mostly too narrow, by up to 1.8 eV.", "r²SCAN+U can choose the wrong magnetic order, or give one to a crystal that really has none."], "caution": "The crystal's structure or ground state is in some doubt; see the notes after the results.", "structure": {"cell": {"a": 10.07, "b": 9.054, "c": 5.814, "beta": 110.85}, "sites": [["Mg", "2a", 0, 0, 0], ["Mn", "2b", 0, 0.8253, 0.5], ["V", "4c", 0.2017, 0.3229, 0.9932], ["V", "4c", 0.2032, 0.5014, 0.4971], ["O", "4c", 0.1182, 0.9897, 0.383], ["O", "4c", 0.1196, 0.835, 0.8957], ["O", "4c", 0.1366, 0.407, 0.6996], ["O", "4c", 0.1413, 0.4191, 0.202], ["O", "4c", 0.1466, 0.1511, 0.9734], ["O", "4c", 0.1503, 0.6743, 0.4736]], "relaxed_in": "r²SCAN+U (U = 1.7 eV on Mn and 1 eV on V)", "starting_structure": "a calculated one from the Materials Project"}, "values": {"refractive_index_at_long_wavelengths": 2.09, "electronic_permittivity": 4.39, "refractive_index_at_589_nm": 2.21, "refractive_index_at_589_nm_by_polarisation": {"at 5° from c": 2.1, "along b": 2.27, "nearly perpendicular to the bc plane": 2.27}, "birefringence_at_long_wavelengths": 0.139, "birefringence_at_589_nm": 0.173, "abbe_number": 9.5, "onset_of_direct_absorption_at_1_per_μm_eV": 2.87, "onset_above_band_gap_eV": 0.03, "onset_of_direct_absorption_at_10_per_μm_eV": 3.08, "direct_absorption_at_589_nm_per_μm": 0, "efficiency_of_an_ideal_solar_cell_0.5_μm_thick_by_direct_absorption_percent": 6.0}, "ground_state": {"method": "r²SCAN+U", "program": "dft", "energy_above_hull_meV_per_atom": 0, "magnetic_order": "ferromagnetic", "kind_of_order_is_decided_in_this_method": false}, "notes_on_the_results": {"notes": ["Every transition is moved up by 0.91 eV, which makes the least direct gap 2.87 eV, as in HSE06. The band gap in HSE06 is 2.83 eV, and without phonons nothing is absorbed between the two.", "The transition across r²SCAN+U's least direct gap, at a point near k = (0.3, 0.04, −0.43), is weak: its Kane energy 2|p|²/m is 0.08 eV, as a mean over polarisations. The first transition at that point whose mean Kane energy is 1 eV or more lies 2.19 eV higher.", "The polarisations' onsets lie close together: their spread, from where one reaches 1 per μm to where all do, is 0.06 eV.", "Up to 10 eV, the mean ε₂, smoothed by 0.1 eV, has peaks of 2.5 at 3.2 eV, 0.98 at 3.9 eV, 5.5 at 5.4 eV and 5.2 at 8.5 eV.", "Sunlight (AM1.5G) offers 2.9 mA/cm² above the band gap of 2.83 eV, of which a film 500 nm thick on a mirror, with no reflection at its front, absorbs 2.6. With only the radiative loss of a perfect absorber with that gap, a film's efficiency would be 6.0%.", "The remaining notes are on the crystal's structure and ground state.", "The crystal's relaxation began in space group P1 with 18 atoms in the primitive cell, and ended within 0.03 Å of the higher symmetry of space group C2.", "The magnetic order is undecided, since the lowest states are too close to rank with confidence.", "The gap depends on the order: in r²SCAN+U and on the same k-points, another state, with opposed spins and no net moment, has a gap that is 0.06 eV wider."]}, "run_times": {"this_property": ["HSE06 single point with band energies (18 atoms, 36 k-points, bands at 9 k-points, spin-polarised): 57 s on 16 vCPUs (AMD EPYC).", "r²SCAN+U single point with independent-particle optics (18 atoms, 216 k-points, 156 bands, k·p interpolation between the k-points, spin-polarised): 3.1 min on 16 vCPUs (AMD EPYC).", "r²SCAN+U single point with independent-particle optics (18 atoms, 216 k-points, 1 k-point for the optics, 51 empty bands, spin-polarised): 2.1 min on 16 vCPUs (AMD EPYC).", "Together these used 99 vCPU-minutes."]}}